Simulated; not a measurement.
{"formula": "TlGaSb2O8", "space_group": "Cmmm", "property": "effective masses", "method": {"name": "r²SCAN without spin–orbit coupling or phonons, as the bare bands' conductivity masses, averaged over each edge's carriers at 300 K", "program": "The DFT code and BoltzTraP2 26.3.1"}, "notes": ["A carrier's mass is the harmonic mean over directions.", "The distance to the next band is the least at one k-point, among the states within 0.1 eV of the edge.", "Spin–orbit coupling on its heavy atoms can change the masses markedly."], "caution": "Some of these results are doubtful; see the notes after them.", "values": {"electron_mass_mₑ": 0.21, "electron_masses_by_direction_mₑ": {"along c": 0.18, "along a": 0.2, "along b": 0.26}, "electron_density_of_states_mass_mₑ": 0.2, "effective_density_of_conduction_states_at_300_K_per_cm3": 2.3e+18, "conduction_bottom_at": "Γ", "distance_to_the_next_conduction_band_eV": 3.99, "hole_mass_mₑ": 2.0, "hole_masses_by_direction_mₑ": {"along a": 1.2, "along c": 2.7, "along b": 3.0}, "hole_density_of_states_mass_mₑ": 2.0, "effective_density_of_valence_states_at_300_K_per_cm3": 7e+19, "valence_top_at": "Γ", "distance_to_the_next_valence_band_eV": 0.14}, "structure": {"cell": {"a": 6.543, "b": 6.957, "c": 6.303}, "sites": [["Tl", "2a", 0, 0, 0], ["Ga", "2d", 0, 0, 0.5], ["Sb", "4l", 0, 0.5, 0.2575], ["O", "4i", 0, 0.3247, 0], ["O", "4j", 0, 0.3082, 0.5], ["O", "8o", 0.2015, 0, 0.2739]], "relaxed_in": "r²SCAN", "starting_structure": "a calculated one from the Alexandria database"}, "ground_state": {"method": "r²SCAN", "program": "dft", "energy_above_hull_meV_per_atom": 50, "magnetic_order": "none"}, "notes_on_the_results": {"notes": ["The gap of these bands, 1.05 eV, is well under HSE06's with spin–orbit coupling, 2.10, so a light band's mass is probably too light.", "The remaining notes are on the crystal's structure and ground state.", "At its size, the gap in r²SCAN is typically 20 to 40% too narrow, by our tests, and can be under half the real one."], "on_the_method": {"known_error": "These bands' gap is far from HSE06's, which our tests don't cover, and a light band's mass can then be off by a factor of two or more."}}, "run_times": {"this_property": ["r²SCAN single point with band energies, 2 runs (12 atoms, 72 k-points): 9 s (bands at 80 k-points) and 15 s (bands at 98 k-points) on 4 vCPUs (Intel Xeon).", "r²SCAN single point with band energies, 4 runs (12 atoms, 72 k-points): from 7 s (bands at 204 k-points) to 12 s (bands at 320 k-points) on 16 vCPUs (Intel Xeon), summing to 39 s.", "BoltzTraP2, band interpolation and Boltzmann transport (12 atoms, 4 bands, 634 irreducible k-points): 39 s on 4 vCPUs (AMD EPYC).", "Together these used 15 vCPU-minutes."]}}